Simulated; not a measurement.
{"formula": "Nb3Au", "space_group": "P4/mmm", "property": "Mössbauer parameters", "of": {"nucleus": "197Au"}, "method": {"name": "r²SCAN", "program": "dft", "known_error": "Those of linear gold(I) were 11 to 38% too small, and those of square-planar gold(III) up to 1.9 mm/s off, most of all where the measured one is near zero."}, "notes": ["Spin–orbit coupling is left out, which can move the gradients at and beside Au. In our tests it moved some heavy elements' by next to nothing, and Bi's in Bi₂Se₃ by over half.", "The line was fitted to shifts from −1.47 to +2.45 mm/s, so one outside that range may be further off."], "values": {"sites": {"Au": {"isomer_shift_mm_per_s": null, "quadrupole_splitting_mm_per_s": -1.93, "Vzz_1e21_V_per_m2": -18.2, "asymmetry": 0, "Vzz_axis": "along c (towards a neighbouring Nb)"}}}, "structure": {"cell": {"a": 3.38, "c": 6.242}, "sites": [["Nb", "1a", 0, 0, 0], ["Nb", "2h", 0.5, 0.5, 0.2383], ["Au", "1b", 0, 0, 0.5]], "relaxed_in": "r²SCAN", "starting_structure": "a calculated one from the Alexandria database"}, "ground_state": {"method": "r²SCAN", "program": "dft", "energy_above_hull_meV_per_atom": 45, "magnetic_order": "none"}, "notes_on_the_results": {"notes": ["The parameters are for atoms at rest. Velocities are for the γ ray of 77.3 keV. The splitting has the sign of eQVzz, for the ground level's tabulated quadrupole moment Q of +547 mb (Stone, IAEA, INDC(NDS)-0833, 2021).", "At Au the isomer shift comes out as +5.09 mm/s.", "By Löwdin's projections in the DFT code, Au's d orbitals hold 9.50 electrons, and dxy + dx²−y² − (dxz + dyz)/2 − dz² is +0.05, with z along the axis of Vzz. These counts move charge from anions to cations, so they compare only between sites with like neighbours, and to about 0.03 electron. A positive imbalance makes Vzz more positive, but uneven p orbitals, which aren't counted, often outweigh it.", "The isomer shift is against a source in Pt, from the density at the nucleus by a straight line that is fitted to the measured shifts of 12 sites. It misses those by nearly a fifth of their range, so the shift isn't given as a value.", "The remaining notes are on the crystal's structure and ground state.", "Another structure of this formula, a measured one (COD 1510254) in space group Pm-3n, lies 39 meV per atom below the crystal."]}, "run_times": {"this_property": ["r²SCAN single point with electric field gradients (4 atoms, 13,824 k-points): 98 s on 4 vCPUs (Intel Xeon).", "r²SCAN single point with electric field gradients on a coarser k-mesh as a check (4 atoms, 5,202 k-points): 39 s on 4 vCPUs (Intel Xeon).", "r²SCAN single point (4 atoms, 3,072 k-points): 19 s on 4 vCPUs (Intel Xeon).", "Together these used 10 vCPU-minutes."]}}